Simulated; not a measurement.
{"formula": "Pu3Si2", "space_group": "P2_1/c", "property": "relaxed structure and formation energy", "method": {"name": "r²SCAN", "program": "dft", "known_error": "On compounds of Pa to Cm in our tests, with or without rVV10, it missed over 50 measured formation enthalpies by 0.07 to 0.08 eV per atom and 147 volumes by 2.2% on average."}, "notes": ["A learned potential took the relaxation's first steps, and DFT finished it. No distortion of lower symmetry was looked for, except any that an order of spins or orbitals brings, so the crystal may be unstable against one.", "The hull is built from a list of measured and predicted phases of these elements, in the same method. Most of those were relaxed by a learned potential and then loosely by DFT, which in a few left the potential's cell as it was.", "In our tests the cohesive energies of Th to Cm missed by up to 1 eV per atom.", "The density takes Pu's mass number as 244.", "The states at the Fermi level are averaged over about 0.1 eV.", "A label such as Pu1 counts that element's sites, in the structure's order.", "The crystal's structure is within 0.1 Å of space group P4/mnc.", "A partly filled 5f shell has several states in r²SCAN, and a calculation can end in one that is up to 0.1 eV per atom above the lowest, with another gap and another ranking of the magnetic orders. In our tests, r²SCAN's volumes for metals with moments on plutonium ran from 6% too small to 10% too large. An order of the 5f electrons can distort a crystal far more here than it really does: in our tests it strained a cubic one by 3.5%.", "The moments on plutonium are the spins alone, without the orbital moment, which opposes the spin and is usually as large or larger. The real moments on plutonium, and their order, may be quite different, and in many such metals they vanish. With five 5f electrons plutonium's real moment is about 1 μB at most, and with six it is zero, so a larger spin here doesn't mean a larger real moment.", "Plutonium has no stable isotope, so this crystal is radioactive.", "DFT can miss strong correlation in the 5f bands of plutonium, so the real states at the Fermi level may be quite different.", "r²SCAN can give a metal moments that are too large, or that the real one lacks, and can choose the wrong order."], "caution": "Some of these results are doubtful; see the notes after them.", "values": {"formation_energy_eV_per_atom": -0.567, "energy_above_hull_meV_per_atom": 43, "cohesive_energy_eV_per_atom": 4.38, "band_gap_eV": 0.0, "states_at_fermi_level_per_eV_per_atom": 1.07, "unenhanced_sommerfeld_coefficient_mJ_per_K2_per_mol_of_atoms": 2.53, "density_g_per_cm3": 11.14, "volume_Å3_per_atom": 23.51, "magnetic_order": "ferromagnetic", "kind_of_order_is_decided_in_this_method": true, "net_moment_μB_per_formula_unit": 17.01, "formation_energy_with_spin_orbit_eV_per_atom": -0.564, "band_gap_with_spin_orbit_eV": 0.0, "states_at_fermi_level_with_spin_orbit_per_eV_per_atom": 1.34, "dimensions_of_bonding": 3, "is_polar": false, "nearest_neighbours_Å": {"Si–Si": 2.41, "Pu–Si": 2.98}, "neighbours": {"Pu1": "6 Si at 2.98 to 3.12 Å and 7 Pu at 3.41 to 3.78 Å", "Pu2": "4 Si (1 at 3.04, 1 at 3.05 and 2 at 3.06 Å) and 9 Pu at 3.41 to 3.59 Å", "Pu3": "6 Si at 2.98 to 3.11 Å and 7 Pu at 3.42 to 3.77 Å", "Si1": "1 Si at 2.41 Å and 8 Pu at 2.99 to 3.10 Å", "Si2": "1 Si at 2.41 Å and 8 Pu at 2.98 to 3.12 Å"}, "lowest_mixture_of_other_formulas": [{"formula": "Pu5Si3", "space_group": "I4/mcm", "share_of_atoms": 0.8, "formation_energy_eV_per_atom": -0.593}, {"formula": "PuSi", "space_group": "Pnma", "share_of_atoms": 0.2, "formation_energy_eV_per_atom": -0.68, "structure_is_from": "the Materials Project"}], "energy_above_that_mixture_meV_per_atom": 43}, "measured": ["Measured on Pu3Si2 (tetragonal, P4/mbm): density 11.33 g/cm³."], "structure": {"cell": {"a": 7.543, "b": 7.534, "c": 11.178, "beta": 132.25}, "sites": [["Pu", "4e", 0.1605, 0.191, 0.4979], ["Pu", "4e", 0.2826, 0.0019, 0.2829], ["Pu", "4e", 0.3114, 0.6621, 0.5018], ["Si", "4e", 0.137, 0.1125, 0.7496], ["Si", "4e", 0.3626, 0.6136, 0.2499]], "relaxed_in": "r²SCAN", "before_relaxation": {"source": "a calculated one from the Materials Project", "left_out_as_compressed": true, "compared_with": "the relaxed cell, which is over 3% larger"}}, "notes_on_the_results": {"notes": ["One compound that might be among its lowest competing phases, Pu₅Si₄ (structure by analogy, space group P4_12_12, with 36 atoms in its primitive cell), went uncalculated, so the energy above the hull may be too low.", "The values with spin–orbit coupling rest on a further run, with no atom moved and the spins started along c. All the others leave it out. With Pa to Cm we haven't tested the coupling's effect on the formation energy, which can differ much between functionals. The coupling's change in the states at the Fermi level is so large that it may come from a sharp peak in the density of states, and is then unreliable.", "The crystal's relaxation began in space group P4/mbm with 10 atoms in the primitive cell, and didn't keep that symmetry.", "The formation energy is relative to distorted δ-Pu (not its usual form, antiferromagnetic in r²SCAN, unlike the real metal) and diamond Si.", "Another structure of this formula, one from the Materials Project in space group P4/mbm, lies 23 meV per atom above the crystal."]}, "run_times": {"relaxation_and_ground_state": ["r²SCAN single point, 6 runs (10 atoms, spin-polarised): from 59 s (54 k-points) to 4.0 min (216 k-points, light settings) on 4 vCPUs (AMD EPYC), summing to 12 min.", "r²SCAN single point, 18 runs (spin-polarised): from 32 s (10 atoms, 384 k-points) to 12 min (40 atoms, 128 k-points) on 16 vCPUs, summing to 66 min.", "r²SCAN single point, 3 runs (spin-polarised): from 8.8 min to 56 min (both of those: 40 atoms, 54 k-points, light settings) on 32 vCPUs, summing to 86 min.", "r²SCAN relaxation, 5 runs (spin-polarised): from 2.2 min (10 atoms, 160 k-points, 7 steps) to 57 min (40 atoms, 48 k-points, 8 steps) on 16 vCPUs (AMD EPYC), summing to 70 min.", "r²SCAN relaxation, 3 runs (spin-polarised): from 21 min (20 atoms, 256 k-points, 6 steps) to 1.9 h (40 atoms, 128 k-points, 2 steps) on 32 vCPUs, summing to 4.1 h.", "r²SCAN relaxation, with its SCF unconverged, 3 runs (spin-polarised): from 4.2 min (20 atoms, 256 k-points) to 56 min (40 atoms, 128 k-points) on 16 vCPUs (AMD EPYC), summing to 68 min.", "r²SCAN single point, with its SCF unconverged, 2 runs (spin-polarised): 4.6 min (20 atoms, 200 k-points) and 17 min (40 atoms, 54 k-points, light settings) on 16 vCPUs (AMD EPYC).", "r²SCAN single point with band energies, with its SCF unconverged (20 atoms, 200 k-points, bands at 180 k-points, spin-polarised): 12 min on 16 vCPUs (AMD EPYC).", "r²SCAN single point with band energies (20 atoms, 200 k-points, bands at 180 k-points, spin-polarised): 7.5 min on 32 vCPUs (AMD EPYC).", "r²SCAN single point with density of states (20 atoms, 54 k-points, 432-point k-mesh for the density of states, spin-polarised): 11 min on 16 vCPUs (AMD EPYC).", "r²SCAN+SOC single point with density of states (20 atoms, 54 k-points, 432-point k-mesh for the density of states): 44 min on 16 vCPUs (AMD EPYC).", "Together these used 259 vCPU-hours."]}}